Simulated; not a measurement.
{"formula": "SrBi2Sb", "space_group": "P4/mmm", "property": "Mössbauer parameters", "of": {"nucleus": "121Sb"}, "method": {"name": "r²SCAN+rVV10", "program": "dft", "known_error": "In our tests its isomer shifts missed 16 measured ones by 0.5 mm/s on average, and its quadrupole couplings missed 83 measured ones of various elements, three of them Sb's, by 10% in the median."}, "notes": ["The parameters are for atoms at rest. Velocities are for the γ ray of 37.13 keV. The coupling is eQVzz, for the ground level's tabulated quadrupole moment Q of −543 mb (Stone, IAEA, INDC(NDS)-0833, 2021).", "The isomer shift is against InSb, from the density at the nucleus by a straight line that is fitted to the measured shifts of 16 sites. In our tests that line put InSb itself at +0.47 mm/s, and not at zero. How well it ranks similar crystals hasn't been tested.", "Spin–orbit coupling is left out, which can move the gradients at and beside Bi and Sb. In our tests it moved some heavy elements' by next to nothing, and Bi's in Bi₂Se₃ by over half."], "values": {"sites": {"Sb": {"isomer_shift_mm_per_s": -2.58, "quadrupole_coupling_mm_per_s": -12.57, "Vzz_1e21_V_per_m2": 28.7, "asymmetry": 0, "Vzz_axis": "along c"}}}, "structure": {"cell": {"a": 4.876, "c": 5.161}, "sites": [["Sr", "1a", 0, 0, 0], ["Bi", "2e", 0, 0.5, 0.5], ["Sb", "1c", 0.5, 0.5, 0]], "relaxed_in": "r²SCAN+rVV10", "starting_structure": "a calculated one from the Alexandria database"}, "ground_state": {"method": "r²SCAN+rVV10", "program": "dft", "energy_above_hull_meV_per_atom": 89, "magnetic_order": "none"}, "notes_on_the_results": {"notes": ["By Löwdin's projections, Sb's valence shell holds 1.72 s and 3.33 p electrons, of which the p orbital along the axis of Vzz holds 0.94 electrons, and the two across it 1.19 each on average. These counts move charge from anions to cations, so they compare only between sites with like neighbours, and to about 0.03 electron. In our tests such counts followed large changes of a gradient, but not always those of about 10%. In a few test crystals an s electron was worth about −19 mm/s of shift, and a p electron +1."]}, "run_times": {"this_property": ["r²SCAN+rVV10 single point with electric field gradients, 2 runs (4 atoms): 10 s (3,168 k-points) and 14 s (8,192 k-points) on 16 vCPUs.", "r²SCAN+rVV10 single point (4 atoms, 1,764 k-points): 22 s on 4 vCPUs (AMD EPYC).", "Together these used 7.9 vCPU-minutes."]}}